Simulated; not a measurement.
{"formula": "EuC2", "space_group": "I4/mmm", "property": "surface energy and work function", "of": {"face": "(1 1 0)", "termination": "EuC2, with EuC2 at 2.77 Å beneath it as cut"}, "method": {"name": "r²SCAN on a slab", "program": "dft", "known_error": "In our r²SCAN tests on four faces of Fe and Ni, work functions were 0.25 to 1.0 eV too low, and Fe's mean surface energy matched measurement; other magnets' are untested."}, "notes": ["Those differ slightly, which adds to the error of any difference between the runs, and can by itself fail a check.", "The slab was started in the crystal's magnetic order, and no other was tried at the face.", "The surface stress is rough: in our test on one face of a metal, it went from 0.8 to 1.9 N/m with the mesh and the thickness.", "The moments are sizes, for each element's outermost atoms, however deep those lie. Each is within a sphere whose radius is about 0.4 of its atom's shortest bond, so a change in that bond at the face changes the value by that alone.", "The cut breaks 22.1 Eu–C (2.84 Å) bonds per nm², for the two new faces together.", "The slab is bare and stoichiometric. A learned potential (PET-OMat) chose its cut and starting positions, from which r²SCAN relaxed it. A reconstruction may have been missed, and no other thickness was tried.", "The remaining notes are on the crystal's structure and ground state.", "r²SCAN puts Eu's filled 4f levels too high, which narrows the gap of a compound of divalent Eu or closes it, and its volume can be 5% too small. It also binds trivalent Eu too weakly, by about 0.6 eV for each Eu atom beyond its usual error, in our test against measurement.", "r²SCAN can choose the wrong magnetic order in a metal."], "values": {"surface_energy_J_per_m2": 0.55, "work_function_eV": 2.87, "tensile_surface_stress_averaged_over_directions_N_per_m": 0.6, "outer_atoms_move_out_from_slab_middle_A": {"Eu": -0.09, "C": 0.03}, "moment_within_spheres_of_topmost_atoms_μB": {"Eu": 6.61}, "their_moment_within_spheres_in_the_crystal_μB": {"Eu": 6.57}}, "structure": {"cell": {"a": 3.918, "c": 6.536}, "sites": [["Eu", "2a", 0, 0, 0], ["C", "4e", 0, 0, 0.4032]], "relaxed_in": "r²SCAN", "starting_structure": "a calculated one from the Materials Project", "slab": {"atoms": 48, "thickness_A": 11.1, "surface_cell": {"a": 5.54, "b": 13.07, "gamma": 90.0}}}, "ground_state": {"method": "r²SCAN", "program": "dft", "energy_above_hull_meV_per_atom": 37, "magnetic_order": "antiferromagnetic"}, "run_times": {"this_property": ["The learned potential PET-OMat, first guess at the structure, which DFT may not use (12 atoms): 8 s on 4 vCPUs (Intel Xeon).", "The learned potential PET-OMat, screening and relaxations of candidate slabs, 4 runs: from 36 s (at most 96 atoms, 1 face) to 9.3 min (at most 96 atoms, 12 faces) on 16 vCPUs (AMD EPYC), summing to 17 min.", "r²SCAN relaxation in a fixed cell (48 atoms, 21 k-points, spin-polarised, cell with vacuum, 4 steps): 5 s on one H100 GPU.", "r²SCAN single point (48 atoms, 50 k-points, spin-polarised, cell with vacuum): 98 s on 16 vCPUs (Intel Xeon).", "r²SCAN single point, 2 runs (12 atoms, spin-polarised): 71 s (980 k-points) and 73 s (1,200 k-points) on 4 vCPUs.", "r²SCAN relaxation in a fixed cell (12 atoms, 100 k-points, spin-polarised, cell with vacuum, 4 steps): 3.7 min on 4 vCPUs (Intel Xeon 6975P-C).", "r²SCAN single point (12 atoms, 196 k-points, spin-polarised, cell with vacuum): 2.2 min on 4 vCPUs (Intel Xeon Platinum 8488C).", "r²SCAN single point (48 atoms, 56 k-points, spin-polarised, cell with vacuum): 63 min on 32 vCPUs (Intel Xeon).", "r²SCAN relaxation in a fixed cell, 2 runs (48 atoms, 30 k-points, spin-polarised, cell with vacuum): 6.1 min (5 steps) and 10 min (6 steps) on 16 vCPUs (Intel Xeon).", "r²SCAN single point, 2 runs (spin-polarised): 70 s (12 atoms, 1,120 k-points) and 5.3 min (48 atoms, 56 k-points, cell with vacuum) on 16 vCPUs (Intel Xeon).", "Together these used 45 vCPU-hours and 5 s of an H100.", "These runs were for 4 cuts of its faces together."]}}